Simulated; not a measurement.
{"formula": "Rb4Mg3VF12", "space_group": "Im-3m", "property": "effective masses", "method": {"name": "r²SCAN+U without spin–orbit coupling or phonons, as the bare bands' conductivity masses, averaged over each edge's carriers at 300 K", "program": "The DFT code and BoltzTraP2 26.3.1"}, "notes": ["The distance to the next band is the least at one k-point, among the states within 0.1 eV of the edge.", "A density-of-states mass is that of one band with both spins which would hold as many carriers.", "The moments are held in their order, which a real crystal may have lost at 300 K. Another order, even of nearly the same energy, can halve or double a heavy mass.", "Values are capped at 50 mₑ. A heavier mass is only rough, and the interpolation's noise can make it far too light.", "The calculated cell is nearly 4 copies of a smaller one. That folds the bands, so the next band can be the same one, brought from another wavevector.", "These masses can depend strongly on the U, and with the same U two codes differed by a quarter in one of our tests. Real carriers in such a crystal may hop as small polarons, which are left out.", "The remaining notes are on the crystal's structure and ground state.", "In our tests on five chlorides and bromides, the gap in r²SCAN with a U was up to 1.5 eV too narrow. We have tested no fluoride, whose gap may be several eV too narrow.", "r²SCAN+U can choose the wrong magnetic order, or give one to a crystal that really has none."], "caution": "Some of these results are doubtful; see the notes after them.", "values": {"electron_mass_mₑ": 0.48, "electron_density_of_states_mass_mₑ": 0.3, "effective_density_of_conduction_states_at_300_K_per_cm3": 4.1e+18, "distance_to_the_next_conduction_band_of_its_spin_eV": 0.41, "distance_to_the_conduction_bottom_of_the_other_spin_eV": 0.16, "hole_mass_mₑ": "over 50", "hole_density_of_states_mass_mₑ": 44, "effective_density_of_valence_states_at_300_K_per_cm3": 7.3e+21, "distance_to_the_next_valence_band_of_its_spin_eV": 0.0, "distance_to_the_valence_top_of_the_other_spin_eV": "over 3"}, "structure": {"cell": {"a": 8.18}, "sites": [["Rb", "8c", 0.25, 0.25, 0.25], ["Mg", "6b", 0, 0.5, 0.5], ["V", "2a", 0, 0, 0], ["F", "12d", 0.25, 0, 0.5], ["F", "12e", 0.2566, 0, 0]], "relaxed_in": "r²SCAN+U (U = 1 eV on V)", "starting_structure": "a calculated one from the Alexandria database"}, "ground_state": {"method": "r²SCAN+U", "program": "dft", "energy_above_hull_meV_per_atom": 1, "magnetic_order": "ferromagnetic", "kind_of_order_is_decided_in_this_method": false}, "notes_on_the_results": {"notes": ["Holes: 590 mₑ in all directions. Their density-of-states mass, that of one band with both spins which would hold as many carriers as all their valleys do, is 44.1 mₑ. Three bands of one spin meet at the edge, to within 5 meV. The other spin's edge lies about 4.53 eV lower.", "The remaining notes are on the crystal's structure and ground state.", "The magnetic order is undecided, since the lowest states are too close to rank with confidence. The spins lie 7.1 Å or more apart and hardly couple, so they would be paramagnetic at all but the lowest temperatures.", "The gap depends on the order: in r²SCAN+U and on the same k-points, another state, with opposed spins and no net moment, has a gap that is 0.09 eV wider."], "on_the_method": {"known_error": "We have no test on magnets or on bands as narrow as its holes', whose masses depend strongly on the functional and the U, and whose real carriers often hop as small polarons."}}, "run_times": {"this_property": ["r²SCAN+U single point with band energies, 5 runs (20 atoms, 6×6×6 k-mesh, spin-polarised): from 9 s (bands at 22 k-points) to 74 s (bands at 320 k-points) on 16 vCPUs (Intel Xeon), summing to 3.1 min.", "r²SCAN+U single point with band energies (20 atoms, 6×6×6 k-mesh, bands at 1 k-point, spin-polarised): 28 s on 4 vCPUs (Intel Xeon).", "BoltzTraP2, band interpolation and Boltzmann transport (20 atoms, 6 bands, 46 irreducible k-points): 3 s on 4 vCPUs (AMD EPYC).", "Together these used 52 vCPU-minutes."]}}